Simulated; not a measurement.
{"formula": "C12H19O4P", "space_group": "P2_1", "property": "relaxed structure and formation energy", "method": {"name": "r²SCAN+rVV10", "program": "dft", "known_error": "On molecular and organic crystals with hydrogen in our tests, none with a Hubbard U, it put 14 formation energies 0.1 eV per atom below their measured enthalpies, and made volumes 5% too small, on average. Its competing phases and elements may have used any of our builds. Put on one zero, their energies agreed within 0.13 meV per atom in nine of ten, but about one magnetic run in fifty ended in another state."}, "notes": ["The hull is built from a list of measured and predicted phases of these elements, in the same method. Most of those were relaxed by a learned potential and then loosely by DFT, which in a few left the potential's cell as it was.", "The formation energy leaves out zero-point energy, which matters with so much hydrogen.", "The cohesive energy is relative to free atoms, and not to free molecules.", "An organic compound can lie far above the hull and still keep, since its bonds change only over high barriers.", "The groups are judged by their atoms' distances, and leave out bonds to metals.", "A label such as C1 counts that element's sites, in the structure's order.", "The formation energy is relative to graphite, H₂ molecules, black P (measured enthalpies usually start from red P or else from white P, which lies higher) and O₂ molecules.", "Our list of phases has no other structure of this formula, so none was compared.", "In a crystal of molecules, the gap in r²SCAN+rVV10 was typically 35 to 45% narrower than by G₀W₀ in our tests."], "caution": "Some of these results are doubtful; see the notes after them.", "values": {"formation_energy_eV_per_atom": -0.423, "energy_above_hull_meV_per_atom": 85, "cohesive_energy_eV_per_atom": 4.64, "band_gap_eV": 4.73, "gap_is_direct": false, "least_direct_gap_eV": 4.75, "density_g_per_cm3": 1.33, "volume_Å3_per_atom": 8.94, "magnetic_order": "none", "covalent_groups_of_non_metals_per_formula_unit": {"C12H19O4P": 1}, "dimensions_of_bonding": 0, "is_polar": true, "nearest_neighbours_Å": {"H–O": 1.01, "C–H": 1.08, "C–C": 1.39, "C–O": 1.42, "P–O": 1.5}, "neighbours": {"C1, C5, C10 and C12": "3 H at 1.09 Å and 1 C at 1.53 Å", "C2 and C11": "1 H at 1.09 Å and 3 C at 1.51 to 1.53 Å", "C3, C6 and C8": "1 H at 1.08 to 1.09 Å and 2 C at 1.39 to 1.40 Å (C–C–C 120 to 121°)", "C4 and C9": "3 C at 1.39 to 1.51 Å", "C7": "2 C at 1.40 Å and 1 O at 1.42 Å", "H1, H2, H3, H4, H5, H6, H7, H8, H9, H10, H11, H12, H14, H16, H17, H18 and H19": "1 C at 1.08 to 1.09 Å", "H13 and H15": "1 O at 1.01 Å, facing 1 O at 1.56 to 1.59 Å (O–H···O 170 to 178°)", "P": "4 O at 1.50 to 1.58 Å", "O1": "1 C at 1.42 Å and 1 P at 1.58 Å (C–O–P 121°)", "O2 and O3": "1 H at 1.01 Å and 1 P at 1.54 to 1.55 Å", "O4": "1 P at 1.50 Å"}, "lowest_mixture_of_other_formulas": [{"formula": "CH4", "space_group": "I-43m", "share_of_atoms": 0.556, "formation_energy_eV_per_atom": -0.258, "structure_is_from": "the Materials Project"}, {"formula": "H3PO4", "space_group": "P2_1/c", "share_of_atoms": 0.222, "formation_energy_eV_per_atom": -1.641, "structure_is_from": "the Materials Project"}, {"formula": "C", "share_of_atoms": 0.222}], "energy_above_that_mixture_meV_per_atom": 85}, "structure": {"cell": {"a": 9.753, "b": 6.434, "c": 10.409, "beta": 99.71}, "sites": [["C", "2a", 0.0391, 0, 0.1771], ["C", "2a", 0.0166, 0.2782, 0.8399], ["C", "2a", 0.0666, 0.2836, 0.6089], ["C", "2a", 0.1017, 0.2159, 0.7374], ["C", "2a", 0.1026, 0.6235, 0.1589], ["C", "2a", 0.1432, 0.2232, 0.5144], ["C", "2a", 0.2154, 0.0817, 0.7654], ["C", "2a", 0.253, 0.0851, 0.5455], ["C", "2a", 0.2905, 0.0079, 0.6719], ["C", "2a", 0.3444, 0.6362, 0.6407], ["C", "2a", 0.4011, 0.842, 0.7011], ["C", "2a", 0.4635, 0.4023, 0.3446], ["H", "2a", 0.0202, 0.8887, 0.4174], ["H", "2a", 0.1199, 0.0149, 0.263], ["H", "2a", 0.086, 0.0429, 0.0929], ["H", "2a", 0.0839, 0.2708, 0.9346], ["H", "2a", 0.0437, 0.6112, 0.8144], ["H", "2a", 0.0641, 0.4647, 0.1419], ["H", "2a", 0.1159, 0.2834, 0.4161], ["H", "2a", 0.1615, 0.6634, 0.0819], ["H", "2a", 0.1736, 0.6267, 0.2522], ["H", "2a", 0.2517, 0.5882, 0.6787], ["H", "2a", 0.3104, 0.0338, 0.4706], ["H", "2a", 0.3158, 0.6495, 0.5348], ["H", "2a", 0.3872, 0.4446, 0.0429], ["H", "2a", 0.3821, 0.2894, 0.3093], ["H", "2a", 0.4254, 0.8347, 0.1035], ["H", "2a", 0.4277, 0.5556, 0.3083], ["H", "2a", 0.423, 0.8188, 0.8062], ["H", "2a", 0.4222, 0.5133, 0.6622], ["H", "2a", 0.4762, 0.405, 0.4508], ["P", "2a", 0.372, 0.113, 0.9938], ["O", "2a", 0.251, 0.0081, 0.8949], ["O", "2a", 0.3174, 0.3271, 0.0291], ["O", "2a", 0.3823, 0.9735, 0.1164], ["O", "2a", 0.4936, 0.628, 0.0586]], "relaxed_in": "r²SCAN+rVV10", "before_relaxation": {"source": "a measured one from the Crystallography Open Database", "space_group": "P2_1", "cell": {"a": 10.03, "b": 6.372, "c": 11.224, "beta": 100.69}, "sites": [["C", "2a", 0.0022, 0, 0.1704], ["C", "2a", 0.0224, 0.2675, 0.8244], ["C", "2a", 0.0733, 0.2722, 0.6111], ["C", "2a", 0.1084, 0.2093, 0.7319], ["C", "2a", 0.1099, 0.641, 0.2002], ["C", "2a", 0.1476, 0.2151, 0.526], ["C", "2a", 0.2235, 0.0817, 0.7591], ["C", "2a", 0.257, 0.0841, 0.5568], ["C", "2a", 0.2979, 0.0094, 0.6744], ["C", "2a", 0.3643, 0.6346, 0.6513], ["C", "2a", 0.4106, 0.8493, 0.7048], ["C", "2a", 0.4588, 0.4177, 0.3344], ["H", "2a", 0.0032, 0.8557, 0.4123], ["H", "2a", 0.0508, 0.0473, 0.2476], ["H", "2a", 0.0548, 0.029, 0.109], ["H", "2a", 0.0725, 0.2249, 0.9041], ["H", "2a", 0.0831, 0.5721, 0.8486], ["H", "2a", 0.0893, 0.4939, 0.1997], ["H", "2a", 0.124, 0.2652, 0.4471], ["H", "2a", 0.1618, 0.6707, 0.1383], ["H", "2a", 0.1617, 0.6793, 0.2779], ["H", "2a", 0.2874, 0.5881, 0.684], ["H", "2a", 0.3053, 0.044, 0.4974], ["H", "2a", 0.3395, 0.6458, 0.5647], ["H", "2a", 0.3757, 0.4155, 0.0272], ["H", "2a", 0.3912, 0.3105, 0.3138], ["H", "2a", 0.4078, 0.8695, 0.0853], ["H", "2a", 0.427, 0.5458, 0.2938], ["H", "2a", 0.4304, 0.834, 0.7932], ["H", "2a", 0.4369, 0.5354, 0.6717], ["H", "2a", 0.4756, 0.44, 0.4205], ["P", "2a", 0.3702, 0.1175, 0.9786], ["O", "2a", 0.26, 0.0086, 0.881], ["O", "2a", 0.3129, 0.334, 0.0045], ["O", "2a", 0.3701, 0.9816, 0.0926], ["O", "2a", 0.4939, 0.6308, 0.0567]]}}, "measured": ["Measured at an unlisted temperature: a = 10.030 Å, b = 6.372 Å, c = 11.224 Å and β = 100.69° (Onoda et al., Acta Crystallographica E, 2001; COD 2200590). The relaxed volume is 8.7% smaller. In the measured cell, the relaxed fractional coordinates put the farthest atom 0.71 Å from its measured place."], "notes_on_the_results": {"notes": ["DFT reaches this structure both by itself and after a learned potential has taken the relaxation's first steps. No distortion of lower symmetry was looked for, except any that an order of spins or orbitals brings, so the crystal may be unstable against one.", "The crystal's relaxation moved far from the starting structure.", "Its volume ends 9% smaller and its cell's c ends 7% shorter than in the measured structure from which it began. The calculation leaves out thermal and zero-point expansion.", "The strongest bonds, judged by their lengths, form separate C₁₂H₁₉PO₄ groups, and the shortest contact between those is H–O at 1.56 Å. Between atoms other than H it is O–O at 2.57 Å.", "No moments survive from a start with parallel spins.", "The band gap is indirect, from the zone-boundary point k = (0.5, 0, 0) to Γ. The least direct gap lies at Γ. Here k is in the reciprocal axes of the conventional cell."]}, "run_times": {"relaxation_and_ground_state": ["The learned potential PET-MAD, first guess at the structure, which DFT may not use (72 atoms): 44 s on 4 vCPUs (AMD EPYC).", "r²SCAN+rVV10 single point, 2 runs (72 atoms, 18 k-points, spin-polarised): 30 to 32 s each on 16 vCPUs (Intel Xeon).", "r²SCAN+rVV10 relaxation, 5 runs (72 atoms): from 11 s (18 k-points, 2 steps) to 2.0 min (18 k-points, 15 steps) on 16 vCPUs (Intel Xeon), summing to 4.0 min.", "r²SCAN+rVV10 single point with band energies, 2 runs (72 atoms, 18 k-points): 23 s (bands at 26 k-points) and 53 s (bands at 44 k-points) on 16 vCPUs (Intel Xeon).", "Together these used 1.7 vCPU-hours."]}}